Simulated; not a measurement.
{"formula": "Fe(PO4)F", "space_group": "C2/c", "property": "altermagnetism and spin splitting", "method": {"name": "r²SCAN+U (U = 2.5 eV on Fe)", "program": "dft", "known_error": "Its classing of a given order agreed with a second analysis for all 137 antiferromagnets in our tests, so it is as sure as the calculated order and structure."}, "notes": ["The remaining notes are on the crystal's structure and ground state.", "r²SCAN+U can choose the wrong magnetic order, or give one to a crystal that really has none."], "caution": "The crystal's structure or ground state is in some doubt; see the notes after the results.", "structure": {"cell": {"a": 7.258, "b": 7.396, "c": 7.199, "beta": 118.28}, "sites": [["Fe", "4c", 0.25, 0.25, 0], ["P", "4e", 0, 0.1111, 0.25], ["O", "8f", 0.0935, 0.2473, 0.1555], ["O", "8f", 0.1721, 0.0018, 0.9214], ["F", "4e", 0, 0.6687, 0.25]], "relaxed_in": "r²SCAN+U (U = 2.5 eV on Fe)", "starting_structure": "a calculated one from the Alexandria database"}, "values": {"is_altermagnet": false, "largest_spin_moment_within_a_sphere_μB": 3.86, "best_other_order_less_best_altermagnet_meV_per_magnetic_atom": -82}, "ground_state": {"method": "r²SCAN+U", "program": "dft", "energy_above_hull_meV_per_atom": 144, "magnetic_order": "antiferromagnetic"}, "notes_on_the_results": {"notes": ["In the calculated order, spins are opposed in all of the Fe–Fe pairs at 3.71 Å and in half at 5.16 Å. The real crystal's pattern can be another.", "It isn't an altermagnet, since a translation takes one spin's atoms to the other's, which makes the two spins' bands the same at every k-point. Of the orders that were searched, the best altermagnet lies 82 meV per Fe higher. That compares the best order of each sort on the structure and k-points of the search's rougher runs, and so leaves out what each gains by relaxing.", "The remaining notes are on the crystal's structure and ground state.", "In its magnetic order, a distortion shifts atoms by up to 0.03 Å, which is averaged out in the structure that is given.", "The crystal comes out as a metal with its U, which suits insulators: a U favours moments, and an order of charges or orbitals that would open a gap can be missed."]}}